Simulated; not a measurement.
{"formula": "Li3N", "space_group": "P6/mmm", "property": "relaxed structure and ground state", "method": {"name": "rev-vdW-DF2", "program": "VASP 6.6.1", "in_general": "The crystal is relaxed with density functional theory in VASP, a plane-wave PAW code, using rev-vdW-DF2, a nonlocal van der Waals functional, with spin. DFT starts from a learned potential's guess (PET-MAD or PET-OMat) where that lies near the starting structure, and from the starting structure too where the guess goes far. A few collinear magnetic orders are tried wherever a moment survives, and the relaxation keeps the starting symmetry unless such an order lowers it. All this is at 0 K, for perfectly ordered crystals, without zero-point energy, spin–orbit coupling or a Hubbard U. VASP gives the energies, forces and stresses, and our own optimiser moves the atoms and the cell, with the stress corrected for the finite cutoff."}, "values": {"volume_Å3_per_atom": 10.97, "density_g_per_cm3": 1.32, "formation_energy_eV_per_atom": -0.468, "band_gap_eV": 1.13, "least_direct_gap_eV": 1.34, "magnetic_order": "none"}, "structure": {"cell": {"a": 3.623, "c": 3.859}, "sites": [["Li", "1a", 0, 0, 0], ["Li", "2d", "1/3", "2/3", 0.5], ["N", "1b", 0, 0, 0.5]], "relaxed_in": "rev-vdW-DF2", "starting_structure": "a measured one from the Crystallography Open Database", "before_relaxation": {"space_group": "P6/mmm", "cell": {"a": 3.677, "c": 3.88}, "sites": [["Li", "1a", 0, 0, 0], ["Li", "2d", "1/3", "2/3", 0.5], ["N", "1b", 0, 0, 0.5]]}}, "measured": ["Measured at an unlisted temperature: a = 3.677 Å and c = 3.880 Å (Cabana et al., Inorganic Chemistry, 2004; COD 4311893). The relaxed volume is 3.4% smaller."], "notes_on_the_results": {"notes": ["Relaxed Li₃N: space group P6/mmm, 4 atoms in the primitive cell, 10.97 Å³ per atom, 1.32 g/cm³", "Neighbours: Li1 has 2 N at 1.93 Å (180° apart). Li2 has 3 N at 2.09 Å and 3 Li at 2.09 Å. N has 8 Li (2 at 1.93 and 6 at 2.09 Å) [NLi₈ hexagonal bipyramid].", "Formation energy: −0.468 eV per atom, from bcc Li (space group Im-3m) and N₂ molecules.", "Magnetism: no moments survive from a start with parallel spins.", "Band gap (rev-vdW-DF2): 1.13 eV, indirect, from A to Γ. The least direct gap is 1.34 eV, at Γ."]}, "run_times": {"this_calculation": ["VASP, rev-vdW-DF2 single point, 2 runs (4 atoms): 16 s (8×8×8 k-mesh) and 17 s (5×5×5 k-mesh, spin-polarised, light settings) on 16 vCPUs (AMD EPYC).", "The learned potential PET-OMat, finite-difference Hessian to precondition DFT's relaxation (4 atoms): 8 s on 4 vCPUs (AMD EPYC).", "VASP, rev-vdW-DF2 relaxation (4 atoms, 5×5×5 k-mesh, 3 steps): 21 s on 16 vCPUs (AMD EPYC).", "VASP, rev-vdW-DF2 single point with band energies (4 atoms, 294 k-points, bands at 140 k-points): 29 s on 16 vCPUs (AMD EPYC).", "Together these used 23 vCPU-minutes."]}}